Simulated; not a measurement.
{"formula": "AuSbTe", "space_group": "C2/c", "property": "lattice thermal conductivity", "of": {"temperature_K": 300}, "method": {"name": "the phonons' Boltzmann equation with three-phonon, four-phonon and isotope scattering, and wave-like tunnelling between branches, on forces from r²SCAN+rVV10", "program": "The DFT code, phono3py 4.13 and FourPhonon 1.3, with our own scripts for the force constants", "known_error": "In our test of r²SCAN near 300 K on 44 crystals that are bonded in three dimensions, it lay typically 13% above single crystals' measured values and 50% above polycrystals', and one in ten was off by a factor of 2."}, "notes": ["The crystal is taken as perfectly ordered, and any mixing of its elements on one kind of site, as in a solid solution, would usually lower the conductivity, and greatly if their masses differ widely.", "The conductivity is a mean over directions, for the perfect lattice as it is at 0 K, whether or not that survives to this temperature.", "The force constants were fitted to the forces in 118 randomly displaced supercells, with Born charges found by perturbation theory with r²SCAN.", "The strongest bonds set the cubic forces' share, which says little of a loosely held atom.", "The carriers' medians are weighted by the heat that each mode carries, and that of the free path needn't be the product of the other two. These medians follow whichever modes still carry the heat, so more scattering can raise them.", "The carriers' speed along a direction is only its part that way, and the figures that name no direction are of the mean.", "Branches are counted from the lowest at each wavevector.", "The phonons' mesh has 750 wavevectors, and a listed mode's share of the heat is that of all its equivalent wavevectors together. The modes nearest Γ also stand for the longer waves that the mesh misses, so their shares, and those of the lowest frequencies, depend on the mesh.", "Tunnelling between branches is in the conductivity, and is left out of the shares of the heat and of the medians.", "Wavevectors q are in the reciprocal axes of the conventional cell.", "The values leave out spin–orbit coupling.", "The remaining notes are on the crystal's structure and ground state.", "Without spin–orbit coupling, a narrow gap in r²SCAN+rVV10 of a compound of Sb, Te, Hg or Tl can be too wide as well as too narrow."], "values": {"conductivity_W_per_m_K": 2.4, "conductivity_by_axis_W_per_m_K": {"a": 2.8, "b": 1.3, "c": 2.9}, "principal_conductivities_W_per_m_K": [1.3, 2.5, 3.4], "isotopically_pure_conductivity_W_per_m_K": 2.4, "conductivity_in_100_nm_grains_W_per_m_K": 1.6, "conductivity_by_axis_within_one_100_nm_grain_W_per_m_K": {"a": 1.9, "b": 0.93, "c": 1.8}, "frequency_below_which_heat_is_carried_in_100_nm_grains_cm-1": {"50%": 36, "90%": 61}, "percent_of_heat_by_the_lowest_three_branches_in_100_nm_grains": 52, "lattice_thermal_diffusivity_mm2_per_s": 1.6, "isochoric_heat_capacity_MJ_per_m3_K": 1.49, "heat_carriers": {"median_free_path_nm": 37, "median_speed_km_per_s": 1.4, "median_lifetime_ps": 26, "percent_of_heat_capacity_that_carries_half_the_heat": 1.5}, "heat_carriers_along_the_best_direction": {"median_speed_km_per_s": 1.1, "median_lifetime_ps": 25, "percent_of_heat_capacity_that_carries_half_the_heat": 0.96}, "heat_carriers_along_the_worst_direction": {"median_speed_km_per_s": 0.83, "median_lifetime_ps": 22, "percent_of_heat_capacity_that_carries_half_the_heat": 0.9}, "frequency_below_which_heat_is_carried_cm-1": {"50%": 30, "90%": 56}, "percent_of_heat_by_frequency_cm-1": {"0 to 10": 8, "10 to 20": 22, "20 to 30": 20, "30 to 40": 20, "40 to 50": 16, "50 to 60": 7, "60 to 70": 4, "over 70": 4}, "percent_of_heat_by_branch": {"1": 23, "2": 23, "3": 16, "4": 9, "5": 9, "6": 5, "7 to 36": 14}, "modes_that_carry_the_most_heat": [{"branch": 2, "at": "q = (0, 0, 1/5)", "equivalent_wavevectors": 2, "frequency_cm-1": 8, "speed_km_per_s": 1.5, "lifetime_ps": 420, "percent_of_heat": 2.4}, {"branch": 1, "at": "q = (1/5, 0, 0)", "equivalent_wavevectors": 2, "frequency_cm-1": 10, "speed_km_per_s": 2.1, "lifetime_ps": 200, "percent_of_heat": 2.4}, {"branch": 2, "at": "q = (1/5, 1/15, 0)", "equivalent_wavevectors": 4, "frequency_cm-1": 12, "speed_km_per_s": 1.9, "lifetime_ps": 140, "percent_of_heat": 2.2}, {"branch": 3, "at": "q = (1/5, 0, −1/5)", "equivalent_wavevectors": 2, "frequency_cm-1": 19, "speed_km_per_s": 2.7, "lifetime_ps": 87, "percent_of_heat": 1.8}, {"branch": 3, "at": "q = (1/5, 0, 0)", "equivalent_wavevectors": 2, "frequency_cm-1": 17, "speed_km_per_s": 2.9, "lifetime_ps": 68, "percent_of_heat": 1.6}, {"branch": 1, "at": "q = (0, 1/15, 0)", "equivalent_wavevectors": 2, "frequency_cm-1": 7, "speed_km_per_s": 1.4, "lifetime_ps": 260, "percent_of_heat": 1.2}, {"branch": 1, "at": "q = (0, 0, 1/5)", "equivalent_wavevectors": 2, "frequency_cm-1": 8, "speed_km_per_s": 1.4, "lifetime_ps": 220, "percent_of_heat": 1.2}, {"branch": 3, "at": "q = (0, 1/15, 1/5)", "equivalent_wavevectors": 4, "frequency_cm-1": 21, "speed_km_per_s": 2.9, "lifetime_ps": 32, "percent_of_heat": 1.2}], "heat_capacity_weighted_anharmonic_linewidth_percent_of_frequency": 1.1, "cubic_forces_at_classical_thermal_displacements_percent_of_harmonic": 21, "four_phonon_percent_of_heat_carrying_phonons_scattering": 12, "tunnelling_percent_of_conductivity": 3}, "structure": {"cell": {"a": 12.053, "b": 4.527, "c": 12.442, "beta": 106}, "sites": [["Au", "8f", 0.1282, 0.2249, 0.1273], ["Sb", "8f", 0.0296, 0.2185, 0.9045], ["Te", "8f", 0.1995, 0.1507, 0.3544]], "relaxed_in": "r²SCAN+rVV10", "starting_structure": "a calculated one from the Open Quantum Materials Database"}, "ground_state": {"method": "r²SCAN+rVV10", "program": "dft", "energy_above_hull_meV_per_atom": 0, "magnetic_order": "none"}, "notes_on_the_results": {"notes": ["The direction of the lowest principal value lies along b.", "The conductivity would be 16% higher without four-phonon scattering, and 1% lower in the relaxation-time approximation.", "Our own correction for the longest sound waves, which phono3py's mesh samples poorly, gives 10% of the conductivity.", "The grains' walls are taken to scatter every phonon. The conductivity in grains includes 0.07 W/(m K) of tunnelling, which was calculated again with the walls' scattering added to the modes' widths. The values by axis within one grain include tunnelling.", "By the fitted force constants, the lowest optical mode at Γ is 38 cm⁻¹, moving the atoms mostly along b, with 46% of its kinetic energy on Au, 36% on Sb and 18% on Te; and the lowest mode of the waves that double the cell, at q = (0, 0, 1/2), is 20 cm⁻¹, moving the atoms mostly along b, with 44% of its kinetic energy on Au, 29% on Te and 27% on Sb. Under 40 cm⁻¹ the fit can be off by tens of cm⁻¹, and can hide a weak instability. A mode can be low because its atoms are heavy, so these shares needn't show which atom is held most loosely.", "A separate calculation of its harmonic spectrum, by frozen waves, found no imaginary mode at its own wavevectors."]}, "run_times": {"this_property": ["Drawing of randomly displaced supercells: 2 s on 4 vCPUs (AMD EPYC).", "r²SCAN+rVV10 single point, 122 runs: from 19 s (36 atoms, 18 k-points) to 89 s (60 atoms, 16 k-points) on 16 vCPUs (AMD EPYC), summing to 78 min.", "r²SCAN DFPT permittivity and Born charges with their ground state (12 atoms, 120 k-points, 300-point k-mesh for the density and further k-points of its own for the field's response): 5.3 min on 16 vCPUs (AMD EPYC).", "phono3py and FourPhonon, phonon Boltzmann transport with three-phonon scattering and randomly sampled four-phonon processes, after a fit of force constants to given forces (12 atoms, 750 three-phonon q-points): 6.2 min on 16 vCPUs (AMD EPYC).", "Together these used 24 vCPU-hours."]}}